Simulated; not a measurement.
{"title": "Diffusion of W through TiB₂, by Ti vacancies", "series": ["Guests in TiB₂, on the Ti site", "W in conducting borides, oxides and phosphides, on a metal's site"], "method": "Plane-wave PAW DFT in our DFT code, in a neutral periodic cell of the ideal crystal, of fixed size, at 0 K, with no zero-point energy or spin–orbit coupling. The learned potentials PET-MAD-S 1.6 and PET-OMat-S 1.0 proposed starting structures, and give none of the values. r²SCAN relaxed them with quicker settings: a 2×2×2 k-mesh, a smearing of 0.2 eV, coarser grids, larger cores for a host's late metals, and plane waves that fade out around 390 eV. r²SCAN's energies are single points at those structures, on a 6×6×5 mesh (interpolated from a coarser one) with that cutoff at 390 eV and a search for lower electronic and magnetic states, and are extrapolated from a smearing of 0.1 eV to none. PBEsol, RPBE and optB86b-vdW gave single points on the coarse mesh, with spin only where r²SCAN has moments and with those structures stretched to each one's own lattice, and take r²SCAN's correction for the mesh. ", "search": "As the barrier was high, each potential led a search of its own. In the one that is kept, the potential found 15 forms and tried 107 paths between them. Over both, r²SCAN made 47 relaxations, screened the saddles that could matter by single points, and made 30 climbing-image elastic bands, from bent starts. No saddle's vibrations were calculated. The search allows one vacancy, within 5.5 Å of the guest, and at most one host atom on a wrong site, so it leaves out clusters of vacancies. This is diffusion through the perfect lattice, while in a real film grain boundaries are often much faster.", "definitions": "The migration barrier is the highest saddle of the lowest path found on which the guest can travel without end, over the defect's lowest form. The pair has to travel as a whole, so the vacancy must also get round the guest, or leave it and come back. A binding energy is positive where the two attract. The activation energies are the highest saddle over the lone guest on its site, with and without the cost of making the vacancy, and hold at low temperature while few guests are paired. But where a vacancy costs less than the binding energy, most guests on these sites are paired in equilibrium, so the one with equilibrium vacancies counts from the pair, and equals the migration barrier. Clusters aren't allowed for. A guest that prefers another sort of site has to pay that difference too. A removed host atom goes to a reservoir at either of two limits. Each is where the host meets that pure element (hexagonal close-packed Ti; α-rhombohedral B) or, if that comes first, where the other element's vacancies cost nothing. Each method has its own limits, which are named as in r²SCAN. These are outer bounds, which ignore antisites, the host's other compounds and any that the guest would form. A relaxation volume is by how much the defect would swell the crystal at a fixed shape (which the bulk modulus also assumes), and directions are on the conventional cell's three axes.", "known_errors": "Against measurements, the main method's activation energies with equilibrium vacancies, taken at a pure element's chemical potential or midway between the two and not at these records' narrower limits, were 51% off on average (2.25 eV, and at worst 101% too high, for Mo in MoSi₂) for 10 cases in TiC, ZrC, NbC, NiAl, MoSi₂, TiSi₂, CoSi₂ and TiN, and 9 were too high. That misses our mark for the values. The other functionals erred alike. The cell's size and the search's limits explain a part. The rest, which wasn't tested, is probably that real samples are off stoichiometry, and diffuse by clusters of defects or along boundaries. So diffusion in a real film may be many decades faster. The barrier wasn't checked apart from the other terms. In tests, a final mesh 1.6 times as dense moved 9 barriers by 0.01 eV on average (0.4% of their size, and 0.03 eV at most), and 21 vacancies' formation energies by 0.03 eV on average (1.4% of their size, and 0.13 eV at most). Cells of twice the size moved 14 barriers by 0.09 eV on average (3.0% of their size, and 0.39 eV at most), and 12 vacancies' formation energies by 0.07 eV on average (2.3% of their size, and 0.29 eV at most). VASP in our DFT code's place moved 7 barriers by 0.01 eV on average (0.3% of their size, and 0.02 eV at most), and 4 vacancies' formation energies by 0.01 eV on average (0.3% of their size, and 0.02 eV at most). The search can miss a lower path or form. Of 53 routes that a test searched again, twice as hard and with other potentials, 4 ended with a saddle or a resting form over 0.1 eV lower, and 2 with one that much higher, by up to 23% of the barrier. Binding energies are less sure in proportion. The denser mesh moved 7 of them by 0.03 eV on average (9% of their size, and 0.06 eV at most), and the larger cells moved 10 by 0.04 eV (10%, and 0.14 eV at most).", "host": {"name": "TiB₂", "structure": "AlB₂ type", "space_group": "P6/mmm (191)", "r²SCAN lattice constants, Å": [3.025, 3.025, 3.222], "r²SCAN bulk modulus, GPa": 263, "supercell": "192 sites, at least 12.1 Å from their images", "formation energy, eV per atom": {"r²SCAN": -1.12, "PBEsol": -1.13, "RPBE": -1.04, "optB86b-vdW": -1.1}, "r²SCAN mean Bader charges, e": {"Ti": 1.54, "B": -0.77}, "r²SCAN chemical potentials, in eV from the pure elements'": {"Ti-rich": {"Ti": 0.0, "B": -1.68}, "B-rich": {"Ti": -3.36, "B": 0.0}}}, "values": {"migration barrier, eV": {"r²SCAN": 7.75, "PBEsol": 7.96, "RPBE": 7.44, "optB86b-vdW": 7.6}, "vacancy's formation energy, eV": {"against pure Ti": {"r²SCAN": 5.19, "PBEsol": 5.6, "RPBE": 4.92, "optB86b-vdW": 5.27}, "Ti-rich": {"r²SCAN": 5.19, "PBEsol": 5.6, "RPBE": 4.92, "optB86b-vdW": 5.27}, "B-rich": {"r²SCAN": 1.82, "PBEsol": 2.21, "RPBE": 1.81, "optB86b-vdW": 1.98}}, "activation energy with equilibrium vacancies, eV": {"Ti-rich": {"r²SCAN": 12.36, "PBEsol": 13.0, "RPBE": 11.82, "optB86b-vdW": 12.31}, "B-rich": {"r²SCAN": 9.0, "PBEsol": 9.61, "RPBE": 8.71, "optB86b-vdW": 9.02}}, "binding energy of the lowest pair, eV": {"r²SCAN": 0.58, "PBEsol": 0.57, "RPBE": 0.55, "optB86b-vdW": 0.55}, "activation energy at a fixed concentration of vacancies, eV": {"r²SCAN": 7.18, "PBEsol": 7.4, "RPBE": 6.9, "optB86b-vdW": 7.04}, "r²SCAN binding energy of a pair 5.24 Å apart, partly with the quicker settings, eV": 0.18, "the path's highest hop that moves the guest": {"in which": "the guest moves 3.0 Å", "its top over the lowest pair, eV": {"r²SCAN": 7.75, "PBEsol": 7.96, "RPBE": 7.44, "optB86b-vdW": 7.6}}, "directions": "That barrier is for travel within the (0 0 1) plane or any equivalent. A vacancy that goes further than 5.5 Å from the guest wasn't tried, and might open more directions at that barrier.", "migration barrier in all three dimensions (an upper bound), eV": {"r²SCAN": 9.4, "PBEsol": 9.33, "RPBE": 8.92, "optB86b-vdW": 9.12}, "agreement": "r²SCAN, PBEsol, RPBE and optB86b-vdW put the migration barrier from 7.44 to 7.96 eV, a spread of 7% of r²SCAN's value."}, "rates": {"about": "Each is log₁₀ of a rate in s⁻¹, as ν exp(−E/kT) with that functional's energy. ν is 4.7 THz, the frequency in a sine-shaped well of the limiting hop's r²SCAN height, length and mass. That leaves out the entropy and the number of equivalent hops, which can add two or more decades, and an error of 0.1 eV is 0.75 decades at 400 °C.", "one pair's passages over the highest saddle": {"100 °C": {"r²SCAN": -92.0, "PBEsol": -94.9, "RPBE": -87.9, "optB86b-vdW": -89.9}, "400 °C": {"r²SCAN": -45.4, "PBEsol": -46.9, "RPBE": -43.1, "optB86b-vdW": -44.2}, "800 °C": {"r²SCAN": -23.7, "PBEsol": -24.7, "RPBE": -22.3, "optB86b-vdW": -23.0}}}, "the lowest form, in r²SCAN": {"form": "The guest is on a site of Ti, 0.01 Å from its centre. Empty site: Ti (3.0 Å from the guest).", "guest's nearest atoms' distances, Å": {"B": [2.36, 2.36, 2.36, 2.36, 2.38, 2.38, 2.38, 2.38, 2.4, 2.4, 2.4, 2.4], "Ti": [3.01, 3.01, 3.03, 3.03, 3.03]}, "guest's Bader charge, e": 1.16, "guest's Bader volume, Å³": 12.6, "guest's moment, μB": 0.0, "relaxation volume, Å³": -2.5, "atoms around the guest (x y z from it, Å)": "B 1.52 0.87 -1.58; B 1.52 -0.87 -1.58; B 1.52 0.87 1.58; B 1.52 -0.87 1.58; B 0.00 1.74 -1.62; B 0.00 1.74 1.63; B -0.01 -1.74 -1.63; B -0.01 -1.74 1.63; B -1.53 0.88 -1.63; B -1.53 -0.88 -1.63; B -1.53 0.88 1.63; B -1.53 -0.88 1.63; Ti 1.51 -2.61 0.00; Ti 1.51 2.61 0.00; Ti -3.03 0.00 0.00; Ti -1.52 2.62 0.00; Ti -1.52 -2.62 0.00; Ti -0.01 0.00 -3.21; Ti -0.01 0.00 3.21"}, "the highest saddle, in r²SCAN": {"on a hop in which": "the guest moves 3.0 Å", "guest's nearest atoms' distances, Å": {"B": [2.06, 2.06, 2.2, 2.2, 2.55, 2.55, 2.55, 2.56], "Ti": [2.45]}, "guest's Bader charge, e": 0.97, "guest's Bader volume, Å³": 14.7, "guest's moment, μB": 0.26, "relaxation volume, Å³": 5.8, "atoms around the guest (x y z from it, Å)": "B -0.01 -0.54 1.98; B -0.01 -0.55 -1.98; B -0.01 1.26 -1.80; B -0.01 1.26 1.80; Ti -0.01 -2.45 0.00; B 1.47 -1.35 -1.58; B 1.47 -1.35 1.58; B -1.48 -1.35 -1.58; B -1.48 -1.35 1.58; Ti -0.01 2.90 0.00; B 1.51 2.07 -1.62; B 1.51 2.07 1.62; B -1.53 2.07 -1.62; B -1.53 2.07 1.62; B 3.01 -0.52 -1.61; B 3.01 -0.52 1.61; B -3.03 -0.52 -1.61; B -3.03 -0.52 1.61"}, "path": {"about": "Energies here are r²SCAN's with the quicker settings, over form A, which is the lowest with the final ones. These hops can be repeated without end, and each round advances the guest by 1.51 Å along [0 1 0] on average.", "forms": {"A": {"energy, eV": 0.0, "form": "The guest is on a site of Ti, 0.01 Å from its centre. Empty site: Ti (3.0 Å from the guest)."}}, "hops": [{"from": "A", "to": "A", "in which": "the guest moves 3.0 Å", "top, eV": 7.71}, {"from": "A", "to": "A", "in which": "an atom of Ti moves 2.99 Å", "top, eV": 6.11}]}, "run_times": ["r²SCAN relaxation of the perfect supercell, in our DFT code (192 atoms): 76 s on 16 vCPUs (AMD EPYC).", "r²SCAN single points at the full cutoff, on the fine mesh with a search for lower electronic states, and on the coarse mesh, in our DFT code, 3 runs (191 to 192 atoms): 695 to 831 s each on 16 vCPUs (AMD EPYC, Intel Xeon).", "single points in PBEsol, RPBE, optB86b-vdW, in our DFT code, 3 runs (191 to 192 atoms): 163 to 178 s each on 8 vCPUs (AMD EPYC).", "relaxations of a reference crystal or molecule in each functional, in our DFT code, 8 runs (1 to 36 atoms): 4 to 49 s each on 8 vCPUs (AMD EPYC).", "a search for forms and paths with the learned potential PET-OMat-S 1.0, which only proposes structures (191 atoms): 1,326 s on 8 vCPUs (AMD EPYC).", "a stretch of the search for the lowest path, which is many r²SCAN relaxations and elastic bands, in our DFT code, 5 runs (191 atoms): 5 to 8,126 s each on 16 vCPUs (AMD EPYC, Intel Xeon).", "a search for forms and paths with the learned potential PET-MAD-S 1.6, which only proposes structures (191 atoms): 3,567 s on 8 vCPUs (AMD EPYC).", "a stretch of the search for the lowest path, which is many r²SCAN relaxations and elastic bands, in our DFT code (191 atoms): 1,427 s on one H100.", "r²SCAN single points at the full cutoff, on the fine mesh with a search for lower electronic states, and on the coarse mesh, in our DFT code, 4 runs (191 atoms): 24 to 42 s each on one H100.", "single points in PBEsol, RPBE, optB86b-vdW, in our DFT code (191 atoms): 42 s on one H100.", "single points in HSE06, in our DFT code (191 atoms): 99 s on one H100.", "a search for single sites' forms with the learned potential PET-OMat-S 1.0, which only proposes structures, 2 runs (191 to 192 atoms): 135 to 612 s each on 4 vCPUs (AMD EPYC).", "r²SCAN relaxations of one site, in our DFT code, 2 runs (191 to 192 atoms): 74 to 266 s each on 8 vCPUs (AMD EPYC)."]}